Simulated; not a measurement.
{"formula": "PaWO4", "space_group": "I-4m2", "property": "orbital make-up of the electronic states", "method": {"name": "r²SCAN+U (U = 3 eV on W), with Löwdin's projections of the states", "program": "our DFT code", "known_error": "In our tests on eleven compounds of Cr to Ni, VASP's U, which acts on other orbitals than our DFT code's, gave the d states 1 to 9 points more of the valence edge, in one made the lowest empty state another band's, and moved the d states' centre up by up to 0.4 eV and the anion's p down by up to 0.6 in the five where those were compared, while another choice of orbitals often changes a share by 10 to 60% of itself."}, "notes": ["Our DFT code projects the states on free atoms' orbitals, made orthogonal by Löwdin's method, and our own script averages over energy, so counts and shares are approximate.", "A shell's centre is the mean energy of the middle 80% of its filled states, over all its element's atoms, and its marks are the means around their 10% and 90% points. Its count includes its share of the bonds, so a formally empty shell has one too.", "What a shell has below the lowest energy that is counted, as in the 2s bands of N, O and F, is left out, so its count can be short.", "Energies are from the valence-band top, and states are counted down to −12 eV. A shell may have gaps between its marks, so its centre is a mean and needn't be a level. Weight in a distant band can pull a mark far out, and the centre too.", "The U lowers the filled states of the shell that it acts on and raises the empty ones, so these figures depend on its size.", "In reality the 5f states of Pa are much changed by spin–orbit coupling and by correlation, which are left out, so their figures are only a rough guide.", "The shares of the highest filled and the lowest empty state are means over any states that are degenerate with them. Those within 0.3 eV can differ, since a flatter band nearby can outweigh that state.", "The rest of the states lies in shells that aren't named, such as most elements' outer s, or in no orbital, as between the atoms. Most metals' empty p shells aren't projected on, so their neighbours' counts and shares take in part of that weight.", "The d shell of Pa is wide enough to take in part of the neighbours' states, so its weight in the filled states can be too high.", "These states are calculated without spin–orbit coupling, which would split W 5d.", "The remaining notes are on the crystal's structure and ground state.", "Few compounds of Pa have been made, so a missing competing phase is likelier than usual.", "The gap in r²SCAN+U may be too narrow, but a U on Mo or W can also open a gap in a crystal that is really a metal.", "The magnetic orders were compared without spin–orbit coupling, which is strong on W, and can change which is lowest.", "r²SCAN+U can choose the wrong magnetic order, or give one to a crystal that really has none."], "caution": "The crystal's structure or ground state is in some doubt; see the notes after the results.", "values": {"filled_shells": {"Pa 6d": {"electrons_per_atom": 1.5, "centre_eV": -5.52, "lower_mark_eV": -6.8, "upper_mark_eV": -3.3}, "Pa 5f": {"electrons_per_atom": 1.5, "centre_eV": -3.7, "lower_mark_eV": -5.8, "upper_mark_eV": -0.7}, "W 5d": {"electrons_per_atom": 3.9, "centre_eV": -2.9, "lower_mark_eV": -6.1, "upper_mark_eV": -0.3}, "O 2p": {"electrons_per_atom": 4.7, "centre_eV": -4.48, "lower_mark_eV": -6.3, "upper_mark_eV": -2.5}}, "shares_within_0.3_eV_of_the_valence_band_top_percent": {"W 5d": 56, "O 2p": 33, "Pa 5f": 7, "Pa 6d": 2, "the rest": 1}, "shares_within_0.3_eV_of_the_conduction_band_bottom_percent": {"Pa 5f": 93, "W 5d": 3, "O 2p": 1, "Pa 6d": 1, "the rest": 2}, "shares_of_the_highest_filled_state_percent": {"W 5d": 52, "O 2p": 36, "Pa 5f": 9, "Pa 6d": 2, "the rest": 1}, "shares_of_the_lowest_empty_state_percent": {"Pa 5f": 95, "W 5d": 2, "Pa 6d": 2, "O 2p": 1}}, "structure": {"cell": {"a": 4.284, "c": 10.063}, "sites": [["Pa", "2a", 0, 0, 0], ["W", "2c", 0, 0.5, 0.25], ["O", "4e", 0, 0, 0.2169], ["O", "4f", 0, 0.5, 0.0395]], "relaxed_in": "r²SCAN+U (U = 3 eV on W)", "starting_structure": "a calculated one from the Alexandria database"}, "ground_state": {"method": "r²SCAN+U", "program": "our DFT code", "energy_above_hull_meV_per_atom": 219, "magnetic_order": "antiferromagnetic"}, "notes_on_the_results": {"notes": ["The remaining notes are on the crystal's structure and ground state.", "The lowest calculated mixture of competing phases rests on the fitted energy of W, with which that metal's compounds are usually off by 0.1 eV for each of its atoms, and seldom by over 0.3. Alloys and other metal-rich compounds of W are left out in r²SCAN+U, and one of them might lower the mixture."]}, "run_times": {"this_property": ["Our DFT code, r²SCAN+U single point with density of states (12 atoms, 100 k-points, 1,089-point k-mesh for the density of states, spin-polarised): 2.2 min on 16 vCPUs (Intel Xeon)."]}}